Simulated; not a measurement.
{"formula": "BaTiF6", "space_group": "R-3m", "property": "band gap under pressure", "method": {"name": "r²SCAN, from cells of slightly less and more volume with the shape and atoms relaxed, at 0 K", "program": "dft", "known_error": "In our tests of r²SCAN on nine mostly stiff crystals without moments, the gap's dE/d ln V was on average 1.0 eV from the measured one and its dE/dP 7 meV per GPa, though a soft crystal's error per GPa can be many times that."}, "notes": ["The remaining notes are on the crystal's structure and ground state.", "The gap of a halide in r²SCAN is typically 25 to 35% too narrow, by our tests."], "caution": "Some of these results are doubtful; see the notes after them.", "values": {"gap_slope_with_pressure_meV_per_GPa": 3.5, "gap_slope_with_log_volume_eV": -0.2, "least_direct_gap_slope_with_log_volume_eV": -0.36, "hydrostatic_bulk_modulus_GPa": 59.0}, "structure": {"cell": {"a": 7.407, "c": 7.223}, "sites": [["Ba", "3a", 0, 0, 0], ["Ti", "3b", 0, 0, 0.5], ["F", "18h", 0.1163, 0.8837, 0.6562]], "relaxed_in": "r²SCAN", "starting_structure": "a calculated one from the Materials Project"}, "ground_state": {"method": "r²SCAN", "program": "dft", "energy_above_hull_meV_per_atom": 0, "band_gap_eV": 5.05, "magnetic_order": "none"}, "notes_on_the_results": {"notes": ["With 2% less and more volume (steps of 0.02 in ln V), and the shape and atoms relaxed, the pressure changes by +1.24 and −1.12 GPa, which is a bulk modulus of 59.0 GPa. Each 1% of volume changes a by 0.34% and c by 0.33%.", "The r²SCAN gap changes by +4 meV when squeezed and by −4 meV when stretched, so dE/d ln V is −0.20 eV and dE/dP is 3.5 meV per GPa.", "The least direct gap changes by +7 meV when squeezed and by −8 meV when stretched, so its dE/d ln V is −0.36 eV and its dE/dP is 6.2 meV per GPa.", "A slope of under 1 eV in the volume is within the method's error, so even its sign is unsure."]}, "run_times": {"this_property": ["r²SCAN relaxation in a fixed cell, 5 runs (8 atoms, 320 k-points): from 8 s (1 step) to 16 s (4 steps) on 4 vCPUs (AMD EPYC), summing to 57 s.", "r²SCAN single point with band energies, 3 runs (8 atoms, 100 k-points, bands at 28 k-points): 3 to 4 s each on 4 vCPUs (AMD EPYC), summing to 11 s.", "Together these used 4.5 vCPU-minutes."]}}